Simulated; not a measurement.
{"material": "amorphous HfAl₂O₅", "defect": "Ce in place of Al", "method": "These results are calculated by density functional theory, in the hybrid HSE06 unless a key names another functional. The film is modelled by 6 periodic cells, with no surface, which were chosen from 8 for a low energy and a wide gap. First the learned potential PET-MAD-S 1.6 quenched them from the melt at about 70 K/ps, with springs to keep hot anions from pairing. r²SCAN then aged each by keeping whichever of over 100 local disturbances lowered it, and r²SCAN+rVV10 relaxed it to zero stress. Plain r²SCAN then relaxed its atoms once more. Each site is a random Al atom of a cell. The film only relaxes about the defect, and isn't melted or annealed with it, so an impurity that was there during growth may be bonded otherwise. Our plane-wave PAW DFT code relaxed each charge at fixed volume and spin, first in r²SCAN (500 eV) from distorted starts and from the neighbouring charges' structures, and then in HSE06 (450 eV) from the best of those, at the k-point (¼, ¼, ¼), with Γ too for the band edges. Spin–orbit coupling and zero-point motion are left out. Charged cells have Kumagai and Oba's correction, and vertical levels that of Gake et al., both in our own code, with the film's dielectric constants from perturbation theory in r²SCAN, at Γ in one to three of its cells.", "known_error": "In our tests, mostly on vacancies, H and main-group guests in oxides and nitrides, a site's thermodynamic level in HSE06 moved by 0.05 eV in VASP at the same structures (root mean square), by 0.2 in a cell four times as large, and by 0.2 with 60% more starts, which moved a mean of six sites by 0.1. Most hardly moved, and a few by 1 eV or more. Those starts moved HSE06's vertical levels by 0.4 eV, and formation energies in both HSE06 and r²SCAN by 0.2, apart from two sites in Si₃N₄. Where we compared them, HSE06's gaps of such cells lay from about 1.5 eV under measured ones (SiO₂ and AlN) to about 1 over (Nb₂O₅), so whether a level near an edge is in a real film's gap isn't settled.", "check_against_measurements": "In HSE06, eleven vertical levels in amorphous oxides were 0.9 eV from measured absorption, photoemission and detrapping energies (root mean square), which misses our bar of 0.6, though an absorption also has the attraction that these leave out. The error in a change was 1.2 eV, against 2.1 for predicting none. HSE06's thermodynamic levels in two silicate glasses failed against redox potentials in melts: under 80% of pairs were in order, and changes were worse than predicting none. A melt compensates each charge and these cells don't, and the errors follow the defect's charge, by about 1 eV for each unit.", "definitions": "A level is the Fermi level at which two relaxed charges are equal in energy, whatever barrier lies between them. A vertical level keeps the atoms of its first charge, and has no attraction between electron and hole. Each method's edges are its own highest filled and lowest empty levels of the same cell with nothing added. They can be tail states, and they and the film's own traps can lie on the miscoordinated atoms that a fast quench leaves. U is the level at which a charge gains an electron less that at which it loses one. It is given only at sites where every carrier is on or beside the defect, and the spin on the Ce changes in both steps with no bond between anions made or broken, so its mean needn't be the difference of the mean levels. A carrier counts as spread if under about half of it lies in a sphere of 15 atoms' volume. So small a cell can't hold a shallow, hydrogen-like state. A state with no unpaired electron is spin-restricted. Each method has its own state of each charge, which is the lowest that it found, except that one with a spread carrier has to be 0.7 eV lower to count, and one with a carrier trapped elsewhere 0.5 eV. Charges that weren't tried can be lower, as the film itself can trap further carriers. A bond is any contact within 0.45 Å of the covalent radii's sum that no third atom bridges at over 80°. Formation energies have the Fermi level at the method's own valence edge, and exchange atoms with fcc Ce and fcc Al. They leave out what the glass itself gained, where undoing the defect shows a gain. If the Ce held all the change, its formal valence would be the charge plus 3. An atom's spin or share is that in its Voronoi cell.", "charges_tried": ["+1", "0", "−1"], "site": "5 of 6", "place_angstrom": [8.77, 0.58, 6.3], "bonds_of_the_Al_that_was_there_in_r2scan": "O at 1.84, O at 1.85, O at 1.88, O at 1.90, O at 2.00, O at 2.12 Å", "the_host_cells_atoms_by_number_of_bonds_in_r2scan": {"Al": {"4": 15, "5": 12, "6": 1}, "Hf": {"5": 1, "6": 10, "7": 3}, "O": {"2": 6, "3": 56, "4": 8}}, "structure_before_relaxing_made_from_the_r2scan_host": {"lattice_angstrom": [[10.618, 0.159, -0.004], [0.159, 11.308, 0.23], [-0.005, 0.229, 10.898]], "positions_angstrom": {"Al1": [0.99, 9.96, 5.15], "Al2": [2.52, 11.26, 3.13], "Al3": [4.6, 9.72, 4.42], "Al4": [9.24, 10.96, 9.61], "Al5": [4.25, 2.27, 3.97], "Al6": [3.45, 5.4, 7.94], "Al7": [0.37, 10.29, 1.71], "Al8": [7.95, 9.86, 1.03], "Al9": [1.33, 5.86, 6.26], "Al10": [2.02, 4.98, 10.68], "Al11": [4.76, 6.37, 10.6], "Al12": [8.96, 1.45, 0.62], "Al13": [5.3, 5.09, 2.77], "Al14": [1.32, 0.73, 10.4], "Al15": [6.18, 1.04, 2.01], "Al16": [0.28, 8.64, 10.12], "Al17": [4.34, 3.21, 1.13], "Al18": [1.11, 1.17, 5.49], "Al19": [1.08, 3.37, 8.15], "Al20": [9.32, 8.65, 3.55], "Al21": [3.36, 9.65, 9.55], "Al22": [10.14, 5.83, 8.77], "Al23": [3.46, 7.29, 4.1], "Al24": [6.49, 0.38, 4.96], "Al25": [2.28, 7.64, 0.85], "Al26": [2.99, 8.5, 6.92], "Al27": [2.62, 1.19, 8.22], "Hf28": [7.99, 7.47, 10.2], "Hf29": [9.93, 8.75, 7.07], "Hf30": [6.82, 5.94, 7.63], "Hf31": [9.13, 1.92, 3.62], "Hf32": [6.51, 9.34, 7.4], "Hf33": [1.32, 2.82, 2.35], "Hf34": [6.52, 7.05, 4.59], "Hf35": [5.72, 0.67, 9.84], "Hf36": [5.57, 2.73, 7.17], "Hf37": [8.48, 2.88, 8.6], "Hf38": [5.12, 9.12, 1.51], "Hf39": [1.18, 5.87, 3.1], "Hf40": [9.1, 4.32, 5.71], "Hf41": [8.8, 5.41, 2.33], "O42": [9.84, 7.03, 2.91], "O43": [-0.4, 8.75, 5.03], "O44": [10.76, 5.18, 5.09], "O45": [4.16, 9.29, 8.01], "O46": [4.97, 4.94, 0.99], "O47": [6.89, 5.74, 3.03], "O48": [3.45, 5.52, 9.72], "O49": [10.42, 11.64, 10.9], "O50": [6.49, 10.65, 1.79], "O51": [8.18, 5.79, 0.59], "O52": [8.33, 10.14, 6.82], "O53": [2.52, 7.51, 2.63], "O54": [5.89, 7.5, 6.52], "O55": [1.64, 2.17, 9.41], "O56": [6.76, 1.24, 6.45], "O57": [10.59, 6.75, 7.27], "O58": [5.05, 4.78, 7.62], "O59": [10.23, 1.65, 1.87], "O60": [4.64, 5.96, 4.13], "O61": [2.31, 4.28, 3.22], "O62": [3.49, 8.68, 5.24], "O63": [6.07, 6.77, 9.51], "O64": [2.81, 6.82, 7.22], "O65": [4.97, 3.37, 2.82], "O66": [10.62, 11.42, 5.97], "O67": [7.7, 8.43, 4.06], "O68": [5.77, 10.23, 5.6], "O69": [8.99, 0.97, 8.14], "O70": [7.84, 5.96, 5.76], "O71": [7.95, 7.96, 8.06], "O72": [8.13, 0.37, 4.42], "O73": [9.1, 2.97, 10.39], "O74": [4.14, 7.57, 0.55], "O75": [10.39, 9.83, 8.73], "O76": [0.83, 8.78, 0.91], "O77": [2.26, -0.05, 4.84], "O78": [2.14, 8.4, 9.92], "O79": [8.38, 5.52, 8.87], "O80": [8.55, 3.84, 3.77], "O81": [9.14, 2.3, 5.74], "O82": [1.06, 10.2, 3.36], "O83": [5.16, 8.28, 3.45], "O84": [6.88, 8.38, 0.8], "O85": [0.81, 4.68, 9.48], "O86": [9.29, 9.92, 2.24], "O87": [1.63, 1.9, 6.98], "O88": [1.64, 6.0, 0.91], "O89": [4.33, 1.43, 8.38], "O90": [7.76, 1.75, 1.97], "O91": [5.18, 1.71, 0.68], "O92": [10.57, 4.48, 2.12], "O93": [4.48, 10.43, 10.74], "O94": [1.75, 0.12, 1.15], "O95": [4.0, 10.35, 2.89], "O96": [7.82, 0.41, 10.65], "O97": [10.08, 7.26, 9.83], "O98": [0.55, 2.11, 4.11], "O99": [2.31, 11.07, 9.36], "O100": [10.04, 3.94, 7.63], "O101": [2.12, 4.47, 7.22], "O102": [8.93, 9.39, 10.57], "O103": [7.35, 3.9, 7.08], "O104": [2.63, 3.32, 0.68], "O105": [5.53, 1.03, 3.66], "O106": [4.38, 2.61, 5.63], "O107": [2.01, 6.57, 4.81], "O108": [2.95, 1.66, 2.95], "O109": [6.58, 10.49, 9.0], "O110": [6.56, 2.34, 9.05], "O111": [1.36, 9.09, 6.71], "Ce112": [8.77, 0.58, 6.3]}}, "gap_in_hse06_ev": 5.74, "gap_in_r2scan_ev": 4.64, "levels": [{"charges": "+1/0", "above_valence_edge_in_hse06_ev": 2.97, "below_conduction_edge_in_hse06_ev": 2.77, "above_valence_edge_in_r2scan_ev": 2.53}, {"charges": "0/−1", "above_valence_edge_in_hse06_ev": 5.48, "below_conduction_edge_in_hse06_ev": 0.26, "above_valence_edge_in_r2scan_ev": 4.53, "notes_on_hse06": ["Here a carrier lies mainly on the film's atoms beyond the defect's first neighbours at charge −1, in a trap that the film has anyway or that the defect made."]}], "vertical_levels": [{"from_charge": "+1", "to_charge": "0", "above_valence_edge_in_hse06_ev": 4.22, "below_conduction_edge_in_hse06_ev": 1.52}, {"from_charge": "0", "to_charge": "+1", "above_valence_edge_in_hse06_ev": 1.74, "below_conduction_edge_in_hse06_ev": 4.01}], "states_in_hse06": [{"charge": "+1", "unpaired_electrons": 0, "lowest_of_the_charges_tried_at_fermi_levels": "below 2.97 eV", "formation_energy_in_r2scan_ev": -2.86, "correction_included_in_hse06_ev": 0.4, "bonds_of_the_added_Ce": "O at 2.09, O at 2.13, O at 2.23, O at 2.24, O at 2.31, O at 2.47, O at 2.70 Å", "unpaired_electrons_tried_in_either_method": [0], "starts": {"HSE06": 1, "r²SCAN": 7}, "largest_force_ev_per_angstrom": 0.032, "relaxed_positions_of_atoms_that_moved_over_0.15_angstrom": {"Al1": [1.15, 9.58, 5.15], "Al2": [2.61, 11.41, 2.89], "Al3": [4.35, 10.1, 4.5], "Al4": [8.9, 10.97, 9.71], "Al5": [4.25, 2.01, 4.02], "Al8": [7.97, 9.79, 1.2], "Al13": [5.2, 4.99, 2.85], "Al14": [1.18, 0.71, 10.33], "Al16": [0.19, 8.8, 10.1], "Al17": [4.19, 3.01, 1.35], "Al18": [1.61, 1.18, 5.33], "Al23": [3.42, 7.45, 4.08], "Al24": [6.63, 0.25, 4.97], "Hf29": [9.84, 8.5, 7.19], "Hf37": [8.41, 3.2, 8.86], "O46": [4.82, 4.85, 1.09], "O50": [6.53, 10.53, 1.98], "O51": [8.39, 5.87, 0.58], "O52": [8.22, 9.84, 6.63], "O57": [10.52, 6.53, 7.14], "O62": [3.06, 9.03, 5.24], "O64": [2.9, 6.78, 7.11], "O65": [5.04, 3.27, 2.95], "O66": [11.32, 11.31, 5.88], "O67": [7.63, 8.4, 3.91], "O69": [8.97, 1.23, 8.51], "O71": [7.83, 7.89, 8.13], "O72": [8.29, 0.37, 4.39], "O73": [8.99, 3.11, 10.66], "O75": [10.09, 10.0, 8.64], "O77": [3.08, 0.43, 4.56], "O81": [9.46, 2.35, 5.65], "O82": [1.26, 10.28, 3.43], "O83": [4.97, 8.44, 3.69], "O87": [1.77, 1.89, 6.92], "O96": [7.72, 0.41, 10.84], "O97": [10.06, 7.46, 9.48], "O98": [0.83, 1.99, 3.99], "O105": [5.6, 0.87, 3.69], "O107": [1.95, 6.71, 4.78], "O108": [3.15, 1.8, 2.52], "O109": [6.94, 10.59, 8.99], "O111": [1.21, 8.85, 6.93], "Ce112": [9.17, 0.47, 6.52]}}, {"charge": "0", "unpaired_electrons": 1, "carriers": "on or beside the defect", "lowest_of_the_charges_tried_at_fermi_levels": "above 2.97 eV and below 5.48 eV", "formation_energy_in_r2scan_ev": -0.33, "bonds_of_the_added_Ce": "O at 2.22, O at 2.24, O at 2.29, O at 2.37, O at 2.42, O at 2.62, O at 2.66 Å", "atoms_with_most_spin": [{"atom": "Ce112", "spin": 0.98}], "unpaired_electrons_tried_in_either_method": [1], "starts": {"HSE06": 1, "r²SCAN": 8}, "largest_force_ev_per_angstrom": 0.022, "relaxed_positions_of_atoms_that_moved_over_0.15_angstrom": {"Al1": [1.18, 9.57, 5.14], "Al2": [2.62, 11.42, 2.9], "Al3": [4.38, 10.11, 4.5], "Al4": [8.91, 10.98, 9.74], "Al5": [4.28, 2.01, 4.02], "Al8": [7.98, 9.78, 1.21], "Al14": [1.17, 0.71, 10.34], "Al16": [0.19, 8.78, 10.1], "Al17": [4.2, 3.0, 1.35], "Al18": [1.66, 1.19, 5.34], "Al23": [3.43, 7.46, 4.08], "Al24": [6.67, 0.25, 4.97], "Hf29": [9.83, 8.49, 7.19], "Hf37": [8.4, 3.17, 8.87], "O46": [4.82, 4.84, 1.09], "O50": [6.54, 10.52, 2.0], "O51": [8.38, 5.85, 0.59], "O52": [8.21, 9.73, 6.59], "O57": [10.51, 6.52, 7.14], "O61": [2.38, 4.35, 3.11], "O62": [3.08, 9.03, 5.24], "O63": [6.08, 6.66, 9.63], "O64": [2.91, 6.78, 7.12], "O65": [5.06, 3.27, 2.96], "O66": [11.48, 11.28, 5.9], "O67": [7.64, 8.38, 3.88], "O69": [8.99, 1.25, 8.63], "O71": [7.82, 7.86, 8.15], "O72": [8.29, 0.39, 4.34], "O73": [8.95, 3.14, 10.69], "O75": [10.09, 9.97, 8.66], "O77": [3.13, 0.44, 4.55], "O81": [9.51, 2.42, 5.59], "O82": [1.27, 10.27, 3.42], "O83": [4.98, 8.44, 3.69], "O87": [1.79, 1.91, 6.93], "O95": [3.99, 10.38, 2.74], "O96": [7.71, 0.4, 10.86], "O97": [10.06, 7.43, 9.51], "O98": [0.89, 1.95, 3.97], "O105": [5.62, 0.87, 3.69], "O108": [3.17, 1.8, 2.51], "O109": [6.96, 10.6, 8.99], "O111": [1.21, 8.81, 6.93], "Ce112": [9.27, 0.44, 6.56]}}, {"charge": "−1", "unpaired_electrons": 2, "carriers": "some trapped elsewhere in the film", "lowest_of_the_charges_tried_at_fermi_levels": "above 5.48 eV", "formation_energy_in_r2scan_ev": 4.2, "correction_included_in_hse06_ev": -0.2, "bonds_of_the_added_Ce": "O at 2.27, O at 2.28, O at 2.29, O at 2.37, O at 2.45, O at 2.62, O at 2.72 Å", "atoms_with_most_spin": [{"atom": "Ce112", "spin": 1.17}, {"atom": "Hf29", "spin": 0.49, "from_the_added_atom_angstrom": 3.1, "bonds": "O at 2.15, O at 2.15, O at 2.19, O at 2.19, O at 2.21, O at 2.32, O at 2.82 Å"}], "unpaired_electrons_tried_in_either_method": [2], "starts": {"HSE06": 2, "r²SCAN": 11}, "failed_starts_in_either_method": {"It passed its time limit.": 1}, "largest_force_ev_per_angstrom": 0.048, "relaxed_positions_of_atoms_that_moved_over_0.15_angstrom": {"Al1": [1.16, 9.57, 5.14], "Al2": [2.62, 11.43, 2.88], "Al3": [4.37, 10.12, 4.48], "Al4": [8.91, 10.98, 9.73], "Al5": [4.32, 1.97, 4.03], "Al8": [7.96, 9.78, 1.2], "Al13": [5.22, 4.98, 2.87], "Al14": [1.16, 0.72, 10.32], "Al15": [6.28, 0.95, 2.08], "Al16": [0.17, 8.77, 10.1], "Al17": [4.21, 2.99, 1.37], "Al18": [1.7, 1.21, 5.32], "Al23": [3.43, 7.46, 4.07], "Al24": [6.74, 0.12, 5.03], "Hf29": [9.74, 8.59, 7.1], "Hf33": [1.35, 2.91, 2.23], "Hf37": [8.42, 3.15, 8.85], "O46": [4.83, 4.83, 1.11], "O50": [6.53, 10.52, 1.98], "O52": [8.04, 9.83, 6.51], "O57": [10.59, 6.55, 7.17], "O61": [2.39, 4.36, 3.08], "O62": [3.08, 9.02, 5.2], "O63": [6.07, 6.65, 9.62], "O64": [2.96, 6.79, 7.1], "O65": [5.08, 3.25, 2.97], "O66": [11.54, 11.3, 5.86], "O67": [7.64, 8.38, 3.86], "O68": [5.64, 10.22, 5.7], "O69": [9.0, 1.25, 8.63], "O71": [7.78, 7.92, 8.17], "O72": [8.33, 0.37, 4.33], "O73": [8.97, 3.14, 10.67], "O75": [10.09, 9.97, 8.7], "O77": [3.16, 0.45, 4.53], "O81": [9.54, 2.42, 5.59], "O82": [1.27, 10.29, 3.39], "O83": [4.99, 8.43, 3.65], "O87": [1.8, 1.93, 6.92], "O95": [3.99, 10.39, 2.72], "O96": [7.72, 0.42, 10.86], "O97": [10.04, 7.39, 9.63], "O98": [0.92, 1.98, 3.96], "O105": [5.67, 0.82, 3.73], "O108": [3.19, 1.81, 2.51], "O109": [6.93, 10.61, 9.01], "O111": [1.22, 8.82, 6.88], "Ce112": [9.34, 0.36, 6.56]}}]}